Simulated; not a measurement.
{"property": "capture of carriers at a defect's level", "host": "α-Al₂O₃", "formula": "Al2O3", "space_group": "R-3c", "defect": "an interstitial H next to an interstitial O", "symbol": "H_i–O_i", "level": "(-1/-2)", "method": "Every value is calculated by DFT, and not measured, in our plane-wave PAW DFT code. Each is under its method's name: the screened hybrid HSE06; DD-r²SCAN, which is r²SCAN with a share of 1/ε∞ = 0.322 of unscreened exact exchange; the middle-range hybrid HISS; or plain r²SCAN, whose gap is too narrow. The cell has 190 sites, on r²SCAN's lattice, with one mean-value k-point and smooth cutoffs centred on 510 eV (HSE06 and HISS) and 540 eV (DD-r²SCAN and r²SCAN). Each charge's start came from a search of many sites, shapes and spins in r²SCAN and HSE06, on an earlier build. HSE06 relaxed those starts. To find two states that a downhill path joins, one charge's structure is then given the other charge and relaxed. Each method relaxed both states at those spins, and followed each along the line through the minima, with closed shells kept unpolarised. Lower electronic states were searched for at both minima's structures, and not at the other points. The points take a looser SCF tolerance than the default, which moved a test's energy by under 0.2 meV. Where the carrier leaves its orbital on the defect, the difference of the two curves is extended as a straight line. Levels have Kumagai and Oba's correction (Phys. Rev. B 89, 195205), and count from that method's own band edges. The ions beyond the cell are added, as a second vibration that a point charge displaces, to the relaxation energies, Huang–Rhys factors, light, barriers and cross-sections. Cross-sections follow Alkauskas, Yan and Van de Walle (Phys. Rev. B 90, 075202), on each method's anharmonic curves. All take HSE06's electron–phonon coupling with the bands within 26 meV of the edge, uncorrected for the cell's charge, and a point charge's Sommerfeld factor at HSE06's harmonic mean mass. That analysis is by our own code. There is no spin–orbit coupling, dispersion term, vibrational entropy or narrowing of the gap by vibrations.", "lab_check": {"result": "This kind missed most of the marks that were set before it was compared with measurements. Only its levels passed. The figures are HSE06's, mostly for Si, Ge and GaN, and no gate oxide or silicon nitride was checked.", "levels": "Passed in HSE06 and DD-r²SCAN, and missed in the other two. 55 of 57 were found, and missed by 0.13 eV on average (10% of the gap), and by up to 0.67. DD-r²SCAN's missed by 0.13, HISS's by 0.18 and r²SCAN's by 0.28. Differences within a host missed by 0.14 eV, which is 90% of their mean size, though those over 0.2 eV had the right sign in 93% of pairs. The only three in oxides (Ga₂O₃ and ZnO) were all about 0.4 eV too shallow (34 to 71% of their depth). HSE06's gaps of GaN and AlN are 8% too narrow, and the other hybrids' 5 to 16% too wide. Oxides' gaps may be further off.", "relaxation_energies": "Missed. 20 were too large by 0.17 eV on average (53% of the measured mean), as an offset and not a factor, and the other hybrids' were larger still. In GaN about 0.07 eV of that comes from how the measured ones are defined. Changes within a host were good to 28%, and those over 0.1 eV had the right sign in 96% of pairs. Ten phonon energies were 37% too low, largely as they leave out the ions beyond the cell.", "light": "Missed. All 16 energies were too low, by 0.45 eV on average (17%; DD-r²SCAN's missed by 12% and HISS's by 11%) and by up to 1.3 in ZnO, though changes over 0.2 eV within a host all had the right sign. Ten widths in GaN were within 11% on average, but their order was unreliable.", "cross_sections": "Missed badly. 30 of 44 got a value. The 16 that release under three times their relaxation energy were off by a median factor of 10, and by up to 10⁵. The other 14 were off by a median factor of about 6,000, and by up to 10¹⁰ or more, nearly all too low, as were all 7 at attractive centres.", "barriers": "Missed. The cross-sections' own had a value for only 11, which missed by 0.02 eV on average, or as much as their size. Of the 16 classical barriers on the curves, 8 were under 0.1 eV, and the rest were 0.12 to 2.3 eV. So a high barrier or a small cross-section here doesn't show that the real capture is slow."}, "known_error": "A random sample, of 69 levels of 25 defects, was repeated in HSE06 in a cell about twice as large, at one k-point. In gaps over 2 eV the levels moved by 0.3% of the gap on average, the relaxation energies by 1.5% of their mean and the barriers by 5% of theirs. In narrower gaps those were 1.3%, 7% and 27%, the last mostly in a few cases. Cross-sections typically moved under twofold, but at worst by over 10⁵ (in Ge). By the later, fuller set of those repeats, about one in nine distances between the minima, and one in seven Huang–Rhys factors, moved by 10% or more. Searching 26 crossings in all coordinates changed their barriers by about 20% of their mean, and lowered 5 by over 0.1 eV. In a small cell, VASP's HSE06 repeated 172 sums of the two relaxation energies to 0.3% of their mean in the wider gaps, and to 0.5% in the narrower. In one more it ended in another electronic state, and was 55% higher. A barrier that rests on an extended curve is rough. Searching 61 defects again, with three times the random moves, found a lower state at 7 of their 183 stable charges (4%).", "definitions": "Q is the mass-weighted distance along the straight line from the higher charge's minimum (x = 0) to the lower's (x = 1). A charge's relaxation energy is its energy at the other's structure above its own minimum. Its phonon energy is from the cell's curvature along Q about that minimum, and its Huang–Rhys factor counts the phonons in its relaxation. A barrier on the curves is the least classical energy at which the two states meet, with the carrier at its band's edge. Tunnelling or a crossing off the line can make a real activation energy far lower, and a repulsive centre's field adds to it. Marcus's is (released − λ)²/4λ, for the mean relaxation energy λ, where the two are within twofold. A capture is inverted if it releases more than the final charge's relaxation energy. Light's energies are vertical ones, between the level and that band's edge. They're given where they lie in the gap and both charges keep the carrier on the defect, and don't show that it glows. A width is at half height, for a Gaussian. It takes one vibration along the line for all those in the cell, and so is narrower than they would give wherever soft and stiff ones both take part. A cross-section is for direct capture by many phonons alone, into one final structure, and is the coefficient over √(3kT/m), with the density-of-states mass. It leaves out capture through excited or hydrogen-like states, other vibrations, Auger capture and light, so a real one can be far larger. The carrier is taken to be in its band, though many oxides trap holes by themselves. A host's atom between the sites, with an empty site beside it, has sometimes just swung aside by about 1 Å, with its bonds whole. A small v is a vacancy.", "notes_with_values_in_HSE06_unless_they_name_another_method": ["Some of these results are doubtful; see the notes after them."], "band_gap_eV": {"HSE06": 8.11, "DD-r²SCAN": 10.15, "HISS": 9.45, "r²SCAN": 7.15}, "level_above_valence_band_eV": {"HSE06": 6.78, "DD-r²SCAN": 7.82, "HISS": 7.52, "r²SCAN": 5.8}, "distance_between_the_minima_u½Å": {"HSE06": 2.41, "DD-r²SCAN": 2.48, "HISS": 2.46, "r²SCAN": 2.39}, "longest_move_of_an_atom_Å": {"HSE06": 0.96, "DD-r²SCAN": 0.96, "HISS": 0.96, "r²SCAN": 0.97}, "part_of_each_relaxation_energy_from_ions_beyond_the_cell_eV": 0.39, "states": [{"charge": -1, "net_spin_μB": 0, "structure_in_HSE06": "One O lies between the sites, with 4 Al at 1.82 to 1.95 Å and 3 O at 2.15 to 2.25 Å. One H lies between the sites, with 1 O at 0.99 Å. One O lies between the sites, with 4 Al at 1.85 to 1.99 Å and 3 O at 2.15 to 2.28 Å. A 4-fold site of O is empty, 1.17 Å from the O, 3.26 Å from the H and 1.06 Å from the O.", "relaxation_energy_eV": {"HSE06": 4.42, "DD-r²SCAN": 4.81, "HISS": 4.89, "r²SCAN": 4.07}, "phonon_energy_meV": {"HSE06": 148, "DD-r²SCAN": 152, "HISS": 154, "r²SCAN": 144}, "Huang_Rhys_factor": {"HSE06": 31.0, "DD-r²SCAN": 33.0, "HISS": 33.0, "r²SCAN": 29.0}}, {"charge": -2, "net_spin_μB": 1, "structure_in_HSE06": "One O lies between the sites, with 4 Al at 1.86 to 1.95 Å and 4 O at 2.15 to 2.42 Å. One H lies between the sites, with 2 Al at 1.85 to 1.94 Å and 6 O at 1.97 to 2.11 Å. One O lies between the sites, with 4 Al at 1.86 to 1.95 Å and 3 O at 2.15 to 2.28 Å. A 4-fold site of O is empty, 1.11 Å from the O, 3.55 Å from the H and 1.12 Å from the O.", "relaxation_is_a_rough_one_from_an_extended_curve_in": "HSE06, DD-r²SCAN, HISS and r²SCAN", "relaxation_energy_eV": {"HSE06": 4.24, "DD-r²SCAN": 4.56, "HISS": 4.43, "r²SCAN": 4.19}, "phonon_energy_meV": {"HSE06": 66, "DD-r²SCAN": 66, "HISS": 67, "r²SCAN": 67}, "Huang_Rhys_factor": {"HSE06": 62.0, "DD-r²SCAN": 67.0, "HISS": 64.0, "r²SCAN": 61.0}}], "electron_capture": {"reaction": "H_i–O_i(-1) + e⁻ → H_i–O_i(-2)", "centre": "repulsive", "energy_released_eV": {"HSE06": 1.33, "DD-r²SCAN": 2.32, "HISS": 1.93, "r²SCAN": 1.35}, "barrier_rests_on_an_extended_curve_in": "HSE06, DD-r²SCAN and r²SCAN", "Marcus's_barrier_eV": {"HSE06": 0.52, "DD-r²SCAN": 0.3, "HISS": 0.4, "r²SCAN": 0.47}, "absorbed_light_that_frees_the_carrier_eV": {"HSE06": 5.75, "DD-r²SCAN": 7.14, "HISS": 6.82, "r²SCAN": 5.42}, "direct_multiphonon_cross_section_at_300_K_cm²": {"HSE06": "under 1e-24", "DD-r²SCAN": 3.7e-21, "HISS": 2.3e-23, "r²SCAN": "under 1e-24"}, "in_HSE06": {"coupling_eV_per_u½Å": 0.075, "coupling_taken_at": "H_i–O_i(-2)", "Sommerfeld_factor_at_300_K": 0.011}}, "hole_capture": {"reaction": "H_i–O_i(-2) + h⁺ → H_i–O_i(-1)", "centre": "attractive", "energy_released_eV": {"HSE06": 6.78, "DD-r²SCAN": 7.82, "HISS": 7.52, "r²SCAN": 5.8}, "barrier_on_the_curves_eV": {"HSE06": "not found, as the level stops moving", "DD-r²SCAN": "not found, as the level stops moving", "HISS": "not found, as the level stops moving", "r²SCAN": "not found, as the level stops moving"}, "Marcus's_barrier_eV": {"HSE06": 0.35, "DD-r²SCAN": 0.53, "HISS": 0.44, "r²SCAN": 0.17}, "emitted_light_eV": {"HSE06": 2.36, "DD-r²SCAN": 3.01, "HISS": 2.63, "r²SCAN": 1.73}, "its_width_at_0_K_eV": {"HSE06": 0.66}, "no_cross_section": "The curves give none."}, "agreement_between_methods": {"the_level_lies": {"in the gap's upper half": "HSE06, DD-r²SCAN, HISS and r²SCAN"}, "the_electron's_capture_is": {"not inverted": "HSE06, DD-r²SCAN, HISS and r²SCAN"}, "the_hole's_capture_is": {"inverted": "HSE06, DD-r²SCAN, HISS and r²SCAN"}, "range_of_λ_among_the_hybrids_as_percent_of_its_mean": 8}, "atoms_in_HSE06": {"orbital_that_takes_the_carrier": "By Löwdin's projections at x = 0.44 and one k-point, which can make like atoms differ, it has 45% on H1 (mostly s), 20% on O3 (mostly p) and 8% on O4 (mostly p), and 1% on the half of the atoms that is furthest from the defect.", "bonds_and_near_distances_that_change_most_Å_from_-1_to_-2": ["O3–H1 0.989 → 2.018", "O3–Al1 2.383 → 1.995", "Al3–H1 2.131 → 1.850", "Al7–O3 2.173 → 2.004", "O4–Al8 2.062 → 1.946", "Al3–O8 1.847 → 1.944"], "columns": "atom | place at x = 0, in Å from the defect's middle | move to x = 1, in Å | moments at x = 0 and 1, in μB | Bader charges likewise", "nearest_atoms": ["O1 | -0.38 0.30 1.75 | 0.03 0.02 -0.06 | 0.00 0.00 | -1.72 -1.71", "H1 | 0.74 0.54 -2.33 | 0.65 -0.69 -0.17 | 0.00 0.39 | 0.61 -0.10", "O2 | -0.30 -0.65 -0.17 | -0.04 -0.07 -0.02 | 0.00 0.00 | -1.71 -1.71", "O3 | 0.66 1.14 -1.54 | -0.20 0.11 0.17 | 0.00 0.07 | -1.55 -1.70", "Al1 | -0.97 1.04 0.19 | 0.07 0.04 -0.11 | 0.00 0.00 | 2.58 2.59", "O4 | -0.19 -0.25 -3.48 | -0.08 -0.05 -0.07 | 0.00 0.07 | -1.70 -1.70", "Al2 | -0.91 -1.49 1.46 | 0.01 0.02 -0.03 | 0.00 0.00 | 2.59 2.59", "Al3 | 1.48 -0.34 -0.54 | -0.07 0.06 -0.12 | 0.00 0.07 | 2.58 2.58", "Al4 | 1.38 -0.13 2.22 | 0.02 0.00 -0.06 | 0.00 0.00 | 2.58 2.58", "Al5 | -0.90 1.03 3.48 | 0.03 0.00 -0.05 | 0.00 0.00 | 2.59 2.59", "Al6 | -0.87 -1.43 -1.92 | -0.01 -0.01 -0.01 | 0.00 0.01 | 2.59 2.59", "Al7 | -1.14 1.24 -2.77 | 0.10 -0.03 0.06 | 0.00 0.01 | 2.58 2.59", "O5 | 2.16 1.29 -3.61 | 0.00 0.03 0.01 | 0.00 0.06 | -1.72 -1.71", "O6 | 0.90 1.43 3.11 | 0.01 0.00 0.00 | 0.00 0.00 | -1.73 -1.73", "O7 | 0.91 -1.81 -1.57 | -0.03 -0.07 0.00 | 0.00 0.06 | -1.73 -1.72", "O8 | 2.10 -1.49 0.77 | -0.01 0.04 -0.03 | 0.00 0.00 | -1.73 -1.73", "O9 | 3.08 -0.11 -1.42 | 0.03 0.00 0.02 | 0.00 0.06 | -1.73 -1.72", "Al8 | -1.00 -1.58 -4.83 | 0.00 0.00 0.01 | 0.00 0.00 | 2.59 2.59"]}, "curves_in_HSE06": {"columns": "x | Q in u½Å | the cell's energy in eV above its own minimum, of H_i–O_i(-1) | of H_i–O_i(-2). Brackets mark a point that the curve leaves out, as one charge's electrons are changing their state there or before it, and a dash one that wasn't obtained.", "points": ["-0.38 | -0.91 | 2.501 | (4.517)", "-0.27 | -0.66 | 1.380 | (3.398)", "-0.18 | -0.44 | 0.611 | (2.628)", "-0.10 | -0.25 | 0.187 | (2.199)", "0.00 | 0.00 | 0.000 | (1.995)", "0.11 | 0.27 | 0.174 | (2.094)", "0.22 | 0.53 | 0.601 | (2.076)", "0.33 | 0.80 | 1.158 | 1.620", "0.44 | 1.07 | 1.755 | 1.099", "0.56 | 1.34 | 2.334 | 0.672", "0.67 | 1.60 | 2.862 | 0.360", "0.78 | 1.87 | 3.321 | 0.153", "0.89 | 2.14 | 3.707 | 0.037", "1.00 | 2.41 | 4.025 | 0.000", "1.22 | 2.92 | 4.487 | 0.134", "1.46 | 3.50 | 4.881 | 0.617", "1.67 | 4.03 | 5.272 | 1.437", "1.88 | 4.53 | 5.814 | 2.634"]}, "host_crystal": {"primitive_cell_Å": ["-4.7596 0.0000 0.0000", "2.3798 -4.1219 0.0000", "-2.3798 1.3740 4.3321"], "supercell_matrix": [[-2, -3, -1], [0, 2, -1], [3, 0, -1]], "nearest_image_Å": 12.7, "means_over_directions_in_r²SCAN": {"optical_permittivity": 3.1, "static_permittivity": 10.1, "mean_longitudinal_optical_phonon_meV": 108}, "masses_of_one_band_and_valley_in_HSE06": {"electron": {"density_of_states": 0.38, "harmonic_mean": 0.38}, "hole": {"density_of_states": 2.1, "harmonic_mean": 0.9}}}, "notes_on_the_results": {"notes_with_values_in_HSE06_unless_they_name_another_method": ["This H_i–O_i(-1) lies 1.09 eV above the lowest that was found at that charge, and so is metastable. The level between the two charges' lowest states is at 7.81 eV from the valence band's edge.", "This H_i–O_i(-2) lies 0.06 eV above the lowest that was found at that charge, and so is metastable. The level between the two charges' lowest states is at 7.81 eV from the valence band's edge.", "H_i–O_i(-2) is never the lowest charge (a negative U), by at least 1.30 eV: -1 and -3 are equal at 6.52 eV from the valence band's edge.", "In HSE06, DD-r²SCAN, HISS and r²SCAN the level stops moving along the line before it reaches the valence band. An excited state, which an extended curve may follow, or other motions could still take it there, so this doesn't show that holes are captured slowly.", "In HSE06, DD-r²SCAN, HISS and r²SCAN an atom moves by over 0.6 Å, so one straight vibration describes the change only roughly."]}, "run_times": ["HSE06 relaxation and search for lower electronic states in our DFT code, 4 runs (192 atoms): 22 to 29 s each on one H100.", "HSE06 in our DFT code: both charges' relaxations, the points of both curves, and the searches for lower electronic states (192 atoms): 228 s on one H100.", "HSE06 relaxation of the perfect supercell, and band edges in the primitive cell, in our DFT code (190 atoms): 22 s on one H200.", "HSE06 electron–phonon couplings with the band edges in our DFT code (192 atoms): 72 s on one H100.", "DD-r²SCAN in our DFT code: both charges' relaxations, the points of both curves, and the searches for lower electronic states (192 atoms): 277 s on one H100.", "DD-r²SCAN relaxation of the perfect supercell, and band edges in the primitive cell, in our DFT code (190 atoms): 14 s on one H200.", "HISS in our DFT code: both charges' relaxations, the points of both curves, and the searches for lower electronic states (192 atoms): 267 s on one H100.", "HISS relaxation of the perfect supercell, and band edges in the primitive cell, in our DFT code (190 atoms): 28 s on one H200.", "r²SCAN in our DFT code: both charges' relaxations, the points of both curves, and the searches for lower electronic states (192 atoms): 718 s on 32 vCPUs (AMD EPYC 9755).", "r²SCAN relaxation of the perfect supercell, and band edges in the primitive cell, in our DFT code (190 atoms): 12 s on 32 vCPUs (AMD EPYC)."]}